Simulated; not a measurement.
{"formula": "GeS", "space_group": "P2_1/m", "property": "point defect", "of": {"defect": "Yb on Ge's site"}, "method": {"name": "r²SCAN+rVV10 supercell at one k-point, searched from several starting structures in PBEsol, corrected for its size, and set against HSE06's band edges", "program": "VASP 6.6.1, with our DFT code for the band edges and the permittivity, and pydefect 0.10.1 for the correction", "known_error": "Levels of a 4f shell weren't checked against measurement, but in r²SCAN Eu's lay 1.1 and 2.9 eV nearer the valence band, in two crystals, than an empirical model of spectra puts them; formation energies were 0.5 eV off for Schottky and Frenkel pairs, nearly all in halides, and a like calculation of neutral oxygen vacancies was 0.8 eV off."}, "notes": ["Charges from +4 to −2 were calculated, in a supercell of 48 atoms whose images lie 10.6 Å apart. There, at one mean-value k-point, away from Γ, VASP relaxed 26 defect structures with PBEsol, and then, with r²SCAN+rVV10, the best at each charge that the defect held. A relaxation stops, often at its first step in the second functional, once it is predicted to gain under 4 meV more in the first or 8 meV in the second, and that gain is counted. One that runs out of steps may have up to 50 meV left. The size correction (after Kumagai and Oba) uses a static permittivity of 10 to 40 by axis.", "An electron that might trap itself beside it wasn't sought. Only the nearest neighbours are listed, so longer bonds may be left out."], "caution": "Some of these results are doubtful; see the notes after them.", "values": {"stable_charges": null, "transition_levels": null, "formation_energy_with_fermi_level_at_valence_band_top_eV": null, "formation_energy_with_fermi_level_in_mid_gap_eV": null}, "structure": {"cell": {"a": 4.495, "b": 3.636, "c": 5.639, "beta": 110.66}, "sites": [["Ge", "2e", 0.2421, 0.25, 0.389], ["S", "2e", 0.1326, 0.25, 0.7771]], "relaxed_in": "r²SCAN+rVV10", "starting_structure": "a calculated one from the Alexandria database"}, "ground_state": {"method": "r²SCAN+rVV10", "program": "our DFT code", "energy_above_hull_meV_per_atom": 50, "magnetic_order": "none"}, "notes_on_the_results": {"notes": ["The perfect crystal gains by a distortion that a defect or a carrier set off in another calculation, so it is probably unstable at 0 K, and these numbers are for the undistorted form.", "The band edges are HSE06's, by our DFT code, 0.5 eV apart. Aligned by the mean electrostatic potential, HSE06's valence-band top lies 0.11 eV below r²SCAN+rVV10's, and its conduction-band bottom 0.18 eV above r²SCAN+rVV10's, whose gap is 0.18 eV with the supercell's settings. Unless it is said below, a deep level stays put while those edges move, so its depth changes by that edge's shift.", "The defect's levels aren't settled, since at a charge of +2 and +1 a run didn't finish or didn't settle, and at a charge of +4 the whole cell rearranged. Started from the same rearrangement, the perfect supercell gains nothing that matters in PBEsol, so the rearrangement is the defect's own, and reaches too far for this cell.", "The study goes on without counting those runs of the defect, so none of the numbers below is settled. The states that are counted give no level in the gap.", "At a charge of 0, it has 6 S at 2.73 to 3.03 Å and 2 Ge at 3.06 Å, where Ge had 3 S at 2.42 Å and 2 Ge at 2.86 Å, and lies 0.6 Å off the site.", "Formation energy, not settled: 1.00 eV with the Fermi level in mid-gap (1.00 eV at the valence-band top and 1.00 eV at the conduction-band bottom), under the conditions of growth that favour the defect most, with chemical potentials, counted from the elements at 0 K, of −4.52 eV for Yb and 0.00 eV for Ge, in equilibrium with elemental Ge, solid GeS₂ from the Materials Project and solid Yb₃S₄ (structure by analogy). These energies put the crystal 50 meV per atom above its competing phases of other formulas, so it is taken as level with them, which narrows the chemical potentials' range or fixes them.", "At a charge of +4, +2, +1 and 0 at least one starting structure didn't settle, or rearranged the whole cell, and is left out. Where Yb has a partly filled d or f shell, its levels are less sure, since r²SCAN misplaces such a shell. Spin–orbit coupling is left out, though it is strong in the f shell of Yb. Not every starting structure settled in the search for a distortion that traps a hole at a charge of 0, so a lower state at a charge of +1 may have been missed.", "The remaining notes are on the crystal's structure and ground state.", "Another structure of this formula, a measured one (COD 2107064) in space group Pnma, whose strongest bonds, judged by their lengths, form layers, lies 30 meV per atom below the crystal.", "In r²SCAN+rVV10, a gap as narrow as this crystal's is often half the real one, or less."]}, "run_times": {"this_property": ["Our DFT code, r²SCAN single point, 2 runs (4 atoms): 4 s (96 k-points) and 8 s (420 k-points) on 4 vCPUs (AMD EPYC).", "Our DFT code, r²SCAN single point with band energies, 4 runs (4 atoms, 270 k-points): from 5 s (bands at 20 k-points) to 10 s (bands at 390 k-points) on 4 vCPUs (AMD EPYC), summing to 29 s.", "Our DFT code, HSE06 single point with band energies, 3 runs (4 atoms, 180 k-points): from 54 s (bands at 5 k-points) to 69 s (bands at 10 k-points) on 16 vCPUs (AMD EPYC), summing to 3.0 min.", "Our DFT code, r²SCAN single point with band energies (4 atoms, 200 k-points, bands at 4 k-points): 6 s on 4 vCPUs (AMD EPYC).", "Our DFT code, r²SCAN DFPT Γ-point phonons, permittivity and Born charges with their ground state (4 atoms, 420 k-points, further k-points of its own for the field's response): 32 s on 16 vCPUs (AMD EPYC).", "pydefect, finite-size charge corrections, 30 runs: 2 to 5 s each on 4 vCPUs, summing to 79 s.", "Its runs, timed or not, include those on the perfect crystal, and any on an element, but not those behind its hull of competing phases."]}}